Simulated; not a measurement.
{"formula": "TlAgPu2Br8", "space_group": "P2/m", "property": "relaxed structure and formation energy", "method": {"name": "r²SCAN+rVV10", "program": "dft", "known_error": "On compounds of Pa to Cm in our tests, with or without rVV10, it missed over 50 measured formation enthalpies by 0.07 to 0.08 eV per atom and 147 volumes by 2.2% on average."}, "notes": ["A learned potential took the relaxation's first steps, and DFT finished it. No distortion of lower symmetry was looked for, except any that an order of spins or orbitals brings, so the crystal may be unstable against one.", "The values with spin–orbit coupling rest on a further run, with no atom moved and the spins started along c. All the others leave it out. With Pa to Cm we haven't tested the coupling's effect on the formation energy against measurement, and it can differ much between functionals and between programs.", "The hull is built from a list of measured and predicted phases of these elements, in the same method. Most of those were relaxed by a learned potential and then loosely by DFT, which in a few left the potential's cell as it was.", "In our tests the cohesive energies of 22 transition metals missed by 0.4 eV per atom on average, and a compound carries its elements' errors in proportion.", "In our tests the cohesive energies of Th to Cm missed by up to 1 eV per atom.", "Without spin–orbit coupling, which lowers free atoms of Tl, Pb, Bi and Po, the cohesive energy is too high.", "The density takes Pu's mass number as 244.", "A label such as Br1 counts that element's sites, in the structure's order.", "Our list of phases has no other structure of this formula, so none was compared.", "A partly filled 5f shell has several states in r²SCAN, and a calculation can end in one that is up to 0.1 eV per atom above the lowest, with another gap and another ranking of the magnetic orders.", "The moments on plutonium are the spins alone, without the orbital moment, which opposes the spin and is usually as large or larger. The real moments on plutonium, and their order, may be quite different, or they may vanish. With five 5f electrons plutonium's real moment is about 1 μB at most, and with six it is zero, so a larger spin here doesn't mean a larger real moment.", "Plutonium has no stable isotope, so this crystal is radioactive.", "Its gap is called direct or indirect in the zone of the magnetic cell, which is twice as large as the crystal's primitive cell and folds its bands. r²SCAN puts the filled 5f levels of plutonium too high and the empty ones too low, so the real gap may be much wider than r²SCAN's, as it was by 1.5 to 2 eV in our tests of three dioxides.", "With spin–orbit coupling a gap in r²SCAN+rVV10 is usually too narrow, so it needn't be nearer the real one than the gap without.", "r²SCAN+rVV10 can choose the wrong magnetic order, or give one to a crystal that really has none."], "structure": {"cell": {"a": 6.727, "b": 8.904, "c": 6.9, "beta": 93.57}, "sites": [["Tl", "1a", 0, 0, 0], ["Ag", "1b", 0, 0.5, 0], ["Pu", "2l", 0.5, 0.2581, 0.5], ["Br", "2m", 0.2673, 0, 0.6211], ["Br", "2n", 0.2586, 0.5, 0.6448], ["Br", "4o", 0.26, 0.2788, 0.1513]], "relaxed_in": "r²SCAN+rVV10", "before_relaxation": {"source": "a calculated one from the Alexandria database", "space_group": "P2/m", "cell": {"a": 6.983, "b": 8.871, "c": 7.183, "beta": 95.38}, "sites": [["Tl", "1a", 0, 0, 0], ["Ag", "1b", 0, 0.5, 0], ["Pu", "2l", 0.5, 0.257, 0.5], ["Br", "2m", 0.2824, 0, 0.6298], ["Br", "2n", 0.2766, 0.5, 0.6421], ["Br", "4o", 0.2529, 0.2788, 0.1635]]}}, "values": {"formation_energy_eV_per_atom": -1.456, "energy_above_hull_meV_per_atom": 81, "cohesive_energy_eV_per_atom": 3.52, "band_gap_eV": 1.06, "gap_is_direct": true, "least_direct_gap_eV": 1.06, "density_g_per_cm3": 5.8, "volume_Å3_per_atom": 34.37, "magnetic_order": "antiferromagnetic", "kind_of_order_is_decided_in_this_method": true, "net_moment_μB_per_formula_unit": 0.0, "formation_energy_with_spin_orbit_eV_per_atom": -1.42, "band_gap_with_spin_orbit_eV": 0.88, "dimensions_of_bonding": 3, "is_polar": false, "nearest_neighbours_Å": {"Ag–Br": 2.79, "Pu–Br": 2.82, "Tl–Br": 3.18}, "neighbours": {"Tl": "6 Br (4 at 3.18 and 2 at 3.26 Å) [TlBr₆ octahedron, angles 77 to 103°]", "Ag": "6 Br (4 at 2.79 and 2 at 3.09 Å) [AgBr₆ octahedron, uneven bonds, angles 86 to 94°]", "Pu": "6 Br (2 at 2.82, 2 at 2.91 and 2 at 2.93 Å) [PuBr₆ octahedron, angles 77 to 99°]", "Br1": "2 Pu at 2.93 Å (103° apart) and 1 Tl at 3.26 Å", "Br2": "2 Pu at 2.91 Å and 1 Ag at 3.09 Å", "Br3": "1 Ag at 2.79 Å, 1 Pu at 2.82 Å and 1 Tl at 3.18 Å"}, "lowest_mixture_of_other_formulas": [{"formula": "PuBr3", "space_group": "C2/m", "share_of_atoms": 0.5, "formation_energy_eV_per_atom": -1.936, "structure_is_from": "the Materials Project"}, {"formula": "Tl2PuBr5", "space_group": "Pnma", "share_of_atoms": 0.333, "formation_energy_eV_per_atom": -1.49, "structure_is_from": "Alexandria"}, {"formula": "AgBr", "space_group": "Fm-3m", "share_of_atoms": 0.167, "formation_energy_eV_per_atom": -0.436, "structure_is_from": "the Materials Project"}], "energy_above_that_mixture_meV_per_atom": 81}, "notes_on_the_results": {"notes": ["The lowest orders that were compared lie within 1 meV per magnetic atom of each other, so in this method the crystal would order only below about 10 K, if at all, unless other pairs of spins couple more strongly.", "Through its 6 Br, Tl shares edges with 2 Ag, and corners with 8 Pu. Through its 6 Br, Ag shares edges with 2 Tl, and corners with 8 Pu. Through its 6 Br, Pu shares edges with 2 Pu, and corners with 4 Tl and 4 Ag.", "The formation energy is relative to hcp Tl, fcc Ag, distorted δ-Pu (not its usual form, antiferromagnetic in r²SCAN+rVV10, unlike the real metal) and solid Br₂.", "Spin–orbit coupling changes the gap by at most a third, and on average narrows the direct gaps by under a third of the least one, so the bands are taken not to be inverted by it."]}, "run_times": {"relaxation_and_ground_state": ["The learned potential PET-OMat, first guess at the structure, which DFT may not use (12 atoms): 12 s on 4 vCPUs (AMD EPYC).", "r²SCAN+rVV10 single point (12 atoms, 24 k-points, spin-polarised): 2.8 min on 4 vCPUs (Intel Xeon).", "r²SCAN+rVV10 single point, 22 runs (spin-polarised): from 20 s (12 atoms, 60 k-points, light settings) to 2.4 min (24 atoms, 36 k-points, light settings) on 16 vCPUs, summing to 24 min.", "r²SCAN+rVV10 relaxation, 4 runs (spin-polarised): from 52 s (12 atoms, 96 k-points, 2 steps) to 4.8 min (12 atoms, 48 k-points, 10 steps) on 16 vCPUs, summing to 9.2 min.", "r²SCAN+rVV10 single point with band energies, 3 runs (24 atoms, spin-polarised): from 65 s (12 k-points, bands at 11 k-points) to 2.8 min (48 k-points, bands at 55 k-points) on 16 vCPUs (Intel Xeon), summing to 6.1 min.", "r²SCAN+rVV10+SOC single point with band energies, 2 runs (24 atoms, 12 k-points): 15 min (bands at 11 k-points) and 2.0 h (with a search for the band edges over many further k-points) on 16 vCPUs (Intel Xeon).", "Together these used 47 vCPU-hours."]}}